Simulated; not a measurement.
{"formula": "V2Co3Zn", "space_group": "P4/mmm", "property": "magnetic ground state among collinear orders", "method": {"name": "r²SCAN", "program": "dft", "known_error": "On metals of V to Ni other than oxides and halides in our tests, it told rightly whether a magnet has a net moment or is an antiferromagnet in 82 of 96, made strong magnets' net moments 14% too large on average, and gave moments to 13 of 22 that have no magnetic order. Its competing phases and elements may have used any of our builds. Put on one zero, their energies agreed within 0.13 meV per atom in nine of ten, but about one magnetic run in fifty ended in another state."}, "notes": ["The moments are spins alone, and a site's is that within a sphere whose radius is about 0.4 of its atom's shortest bond.", "A label such as Co1 counts that element's sites, in the structure's order.", "r²SCAN puts the magnetic metals Cr, Fe and Co too low in energy beside many of their compounds, so one that has been made can seem unstable, most of all where that element is among its competing phases.", "Plain r²SCAN's moments in the antiferromagnetic metals that we tested were about right where the measured ones are large, but 1 to 2 μB too high where those are about 2 μB or less. Plain r²SCAN also gives moments, small or large, to many metals that have no magnetic order."], "caution": "Some of these results are doubtful; see the notes after them.", "structure": {"cell": {"a": 2.894, "c": 8.476}, "sites": [["V", "2g", 0, 0, 0.1706], ["Co", "1c", 0.5, 0.5, 0], ["Co", "2h", 0.5, 0.5, 0.3274], ["Zn", "1b", 0, 0, 0.5]], "relaxed_in": "r²SCAN", "starting_structure": "a calculated one from the Alexandria database"}, "values": {"magnetic_order": "antiferromagnetic", "kind_of_order_is_decided_in_this_method": true, "net_moment_μB_per_formula_unit": 0.0, "site_moments_μB": {"V": [0.31, -0.31], "Co1": [1.56, -1.56], "Co2": [1.15, -1.15]}, "list_of_orders": [{"order": "spins opposed in all of the Co1–Co2 pairs at 2.76 Å, half of the Co1–Co1 pairs at 2.87 Å and none of the Co2–Co2 pairs at 3.10 Å (no moment on V)", "energy_meV_per_magnetic_atom": -2.1}, {"order": "spins opposed in none of the Co1–Co2 pairs at 2.76 Å, half of the Co1–Co1 pairs at 2.87 Å and none of the Co2–Co2 pairs at 3.10 Å (no moment on V)", "energy_meV_per_magnetic_atom": -0.4}, {"order": "spins opposed in none of the Co1–Co2 pairs at 2.76 Å, all of the Co1–Co1 pairs at 2.87 Å and none of the Co2–Co2 pairs at 3.10 Å (no moment on V)", "energy_meV_per_magnetic_atom": -0.3}, {"order": "parallel spins (0.2 μB on V)", "energy_meV_per_magnetic_atom": 0}, {"order": "the ground state's order (spins opposed in none of the Co2–V pairs at 2.41 Å, none of the Co1–Co2 pairs at 2.76 Å, none of the Co1–Co1 pairs at 2.87 Å and all of the Co2–Co2 pairs at 3.10 Å)", "energy_meV_per_magnetic_atom": 1.1}, {"order": "spins opposed in all of the Co2–V pairs at 2.41 Å, all of the Co1–Co2 pairs at 2.76 Å, none of the Co1–Co1 pairs at 2.87 Å and none of the Co2–Co2 pairs at 3.10 Å", "energy_meV_per_magnetic_atom": 3.6}]}, "ground_state": {"method": "r²SCAN", "program": "dft", "energy_above_hull_meV_per_atom": 30}, "notes_on_the_results": {"notes": ["By their coarse meshes of k-points, the list's energies can be several meV off.", "The crystal's relaxation moved far from the starting structure.", "Spins are parallel out to 2.89 Å, and opposed in all of the Co2–Co2 pairs at 2.93 Å and in none of the Co1–Co2 pairs at 4.01 Å. The spins form (001) layers 2.8 to 2.9 Å apart, three up and three down.", "This is the lowest state found from 19 collinear starts. The list's distances and energies, per Co, are from rougher runs with fewer k-points, on the structure relaxed from parallel spins. With the two compared states relaxed and with the full k-points, this state lies 12.2 meV per Co below parallel spins. The order that is lowest in the list has no final run to set against this one, so the pattern of the opposed spins is in doubt. The list leaves out further states, from +9.7 up.", "This order ends lower than in the list, after a relaxation that strains the crystal by up to 1.6% and shifts atoms by up to 0.06 Å."]}}